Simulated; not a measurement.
{"formula": "CaAlSi", "space_group": "P-6m2", "property": "vacancy", "of": {"defect": "Ca vacancy", "charge": 0}, "method": {"name": "r²SCAN supercell, relaxed in a fixed cell", "program": "dft", "known_error": "In 25 pure metals the vacancy's energy was 0.3 eV from the measured one on average and up to 1.1 eV off; no alloy or metallic compound was checked, and of magnetic compounds only two oxides, whose O vacancies were 0.3 and 0.9 eV too high."}, "notes": ["It is in a supercell of 48 atoms that repeats every 11.1 Å.", "Its cell was run without spin, so no moment was looked for.", "In the compound the chemical potential of Ca is at most its element's, and wherever it is lower, the vacancy costs less by as much."], "structure": {"cell": {"a": 4.193, "c": 4.396}, "sites": [["Ca", "1a", 0, 0, 0], ["Al", "1d", "1/3", "2/3", 0.5], ["Si", "1f", "2/3", "1/3", 0.5]], "relaxed_in": "r²SCAN", "starting_structure": "a calculated one from the Materials Project"}, "values": {"formation_energy_with_its_atom_put_in_its_element_eV": 2.09, "the_same_with_no_atom_moved_eV": 2.78, "element_as": "fcc Ca (space group Fm-3m)", "change_of_net_moment_muB": null}, "ground_state": {"method": "r²SCAN", "program": "dft", "energy_above_hull_meV_per_atom": 0, "magnetic_order": "none"}, "notes_on_the_results": {"notes": ["Relaxing moves the nearest atoms: 6 Al by 0.54 Å inwards; 6 Si by 0.06 Å outwards on average. The distances that shorten by 0.4 Å or more, to under 3.6 Å, are 3 Al–Al from 4.40 to 3.03 Å.", "A learned potential (PET-OMat) gave DFT its first guess. It finds the crystal itself ready to distort, which may be its own error, so it didn't look for other minima, and one may be lower. From the undistorted crystal, DFT reached the same energy."]}, "run_times": {"this_property": ["The learned potential PET-OMat, relaxations of a supercell with a vacancy (47 atoms, 1 defect position): 22 s on 16 vCPUs (AMD EPYC).", "r²SCAN relaxation in a fixed cell, 3 runs (16 k-points): from 20 s (48 atoms, 5 steps) to 41 s (47 atoms, 11 steps) on 16 vCPUs (AMD EPYC), summing to 87 s.", "r²SCAN single point, 2 runs (3 atoms): 6 s (256 k-points) and 15 s (2,048 k-points) on 4 vCPUs (AMD EPYC).", "r²SCAN single point, 2 runs (47 atoms): 20 s (16 k-points) and 70 s (128 k-points) on 16 vCPUs (AMD EPYC).", "Together these used 54 vCPU-minutes.", "Its runs, timed or not, include those on the perfect crystal, but not any shared ones behind its element's energy."]}}